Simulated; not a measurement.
{"material": "amorphous Hf₈₆Ti₁₄ oxide", "nominal_atomic_percent": {"Hf": 28.67, "O": 66.67, "Ti": 4.67}, "how_its_cells_were_made": "The learned potential PET-MAD-S 1.6 cooled 6 melts of about 100 atoms (starting temperature 4100 to 4400 K) at 90 to 97 K/ps, with its pressure corrected to DFT's, to 45% of their starting temperature, and then to 300 K in a few ps. VASP, in r²SCAN+rVV10 without spin, then relaxed each glass's atoms and volume at 0 K. Springs kept the hot anions from pairing. So fast a quench leaves more disorder than a real glass has, and the composition may really crystallise or unmix.", "cells": 6, "density": {"method": "The volume that VASP's r²SCAN+rVV10 gave after the learned potential's quench.", "known_error": "It was 4% from the measured density (root mean square) in 45 oxide glasses and dense films.", "g_per_cm3": 8.9}, "thermal_conductivity": {"method": "Calculated by the harmonic theory of Allen and Feldman, in r²SCAN+rVV10 without spin, by our plane-wave PAW DFT code. That relaxed each cell's atoms again at its volume, to 0.003 eV/Å, and found its force constants by perturbation theory, at 500 eV and Γ. They were interpolated to 4×4×4 wavevectors, with the long-ranged forces of the Born charges. A mode's diffusivity sums its couplings to the others by the heat flux, and we gave that sum's delta function a Gaussian's standard deviation of 1.1 to 1.2 meV, which is four spacings of the lower half of the modes. The modes have Bose–Einstein statistics, and the structure is frozen at every temperature. Anharmonicity, the long free paths of sound waves, any electrons' heat and a film's interfaces are left out.", "known_error": "It usually reads low, and it failed its check on films. For about 55 bulk oxide glasses at room temperature, it gave a median 0.8 of the measured value, and 0.65 to 1.1 for eight in ten. About a quarter of those were measured as diffusivities, which we multiplied by our own heat capacities. For 19 oxide and nitride films the median was 0.8 too, but that range was 0.5 to 1.6, and it predicted the changes between one laboratory's films no better than assuming none. In–Zn and In–Ga–Zn oxides read 0.45 to 0.75, and no oxide of Hf or Zr could be checked. Other temperatures are nearly unchecked, and the cold values can be much lower still, as Si₃N₄'s was at 100 K.", "numerical_tests": "In tests on three to fourteen oxide cells each, other k-points, a higher cutoff or HSE06 moved the value at 300 K by under 2%. Twice the atoms moved Al₂O₃'s by 2%, and SiO₂'s by −1 ± 8%. VASP's force constants, with our own sum, agreed within 3% in two cells.", "at_300_k_w_per_m_k": 0.874, "its_standard_error_over_the_cells": 0.01, "by_cell_at_300_k_w_per_m_k": {"1": 0.847, "2": 0.877, "3": 0.91, "4": 0.866, "5": 0.852, "6": 0.893}, "thermal_diffusivity_at_300_k_mm2_per_s": 0.335, "by_temperature_w_per_m_k": {"100 K": 0.412, "150 K": 0.579, "200 K": 0.709, "250 K": 0.805, "300 K": 0.874, "400 K": 0.961, "500 K": 1.01, "600 K": 1.04}}, "minimum_thermal_conductivity": {"method": "Cahill and Pohl's formula, for comparison, with the speeds of sound from Voigt's averages of VASP's r²SCAN+rVV10 elastic constants. For those a learned potential proposed how the ions follow a strain.", "known_error": "For about 75 oxides and nitrides, the value at 300 K was a median 1.0 times the measured one, and 0.7 to 1.6 for eight in ten. Such cells' Young's moduli average about a fifth under the measured ones, so the speeds are probably a tenth low.", "longitudinal_and_transverse_speeds_km_per_s": [5.03, 2.61], "at_300_k_w_per_m_k": 0.97, "at_high_temperature_w_per_m_k": 1.1}, "thermodynamics": {"method": "Our harmonic sums over the same r²SCAN+rVV10 modes of our DFT code, at constant volume.", "known_error": "They weren't checked against measurements. They leave out anharmonicity, expansion, the glass transition and the configurational entropy.", "heat_capacity_j_per_g_k": {"100 K": 0.12, "150 K": 0.181, "200 K": 0.23, "250 K": 0.266, "300 K": 0.293, "400 K": 0.327, "500 K": 0.347, "600 K": 0.359}, "vibrational_entropy_at_300_k_j_per_k_and_mole_of_atoms": 19.8, "zero_point_energy_mev_per_atom": 68.7}, "vibrations": {"method": "Our sums over the same harmonic r²SCAN+rVV10 modes and Allen–Feldman diffusivities of our DFT code, with the cells pooled. A participation ratio is 1 where all atoms share a mode's energy equally.", "known_error": "They weren't checked against measurements. In four cells of various glasses, VASP's wavenumbers agreed within about 5 cm⁻¹ (root mean square). So small a cell describes the lowest band poorly, and overstates a localised mode's participation ratio.", "columns": ["per cent of the modes", "their mean diffusivity in mm²/s", "per cent of the conductivity at 300 K", "their mean participation ratio at Γ", "per cent of the infrared intensity at Γ, by the Born charges of every cell"], "by_wavenumber_per_cm": {"0 to 50": [1.6, 0.812, 5.2, 0.17, 0.1], "50 to 100": [7.8, 0.466, 14.2, 0.22, 0.7], "100 to 150": [9.9, 0.384, 14.7, 0.25, 1.5], "150 to 200": [8.6, 0.333, 10.8, 0.31, 3.3], "200 to 250": [7.8, 0.261, 7.3, 0.36, 6.9], "250 to 300": [7.1, 0.268, 6.6, 0.34, 11.9], "300 to 350": [6.9, 0.296, 6.7, 0.35, 14.7], "350 to 400": [7.0, 0.318, 6.8, 0.35, 13.1], "400 to 450": [7.2, 0.322, 6.6, 0.35, 13.4], "450 to 500": [7.1, 0.315, 5.9, 0.34, 9.2], "500 to 550": [6.7, 0.294, 4.7, 0.33, 7.6], "550 to 600": [5.9, 0.29, 3.7, 0.31, 5.8], "600 to 650": [4.5, 0.282, 2.5, 0.28, 4.4], "650 to 700": [3.2, 0.321, 1.8, 0.29, 2.0], "700 to 750": [3.6, 0.287, 1.6, 0.27, 1.8], "750 to 800": [3.0, 0.19, 0.8, 0.18, 1.8], "800 to 850": [1.6, 0.126, 0.3, 0.1, 1.0], "850 to 900": [0.4, 0.079, 0.0, 0.03, 0.3], "900 to 950": [0.1, 0.058, 0.0, 0.02, 0.3]}}, "dielectric_response": {"method": "Perturbation theory in r²SCAN+rVV10 by our DFT code, on a shifted 2×2×2 mesh, with the ions' part from the harmonic modes at Γ. One soft mode can dominate that part in a cell, so these are medians over every cell.", "known_error": "These weren't themselves checked against measurements. In 356 oxide cells both constants were a median 2% above those of a method in VASP, whose static constant erred by about 25% against measured oxides. That one was 1.6 to 1.8 times too high for five of nine films with much La or Zr, and only 0.4 to 0.6 of the four highest measured constants, those of Nb₂O₅, SrTa₂O₆, LaLuO₃ and a bismuth borate.", "electronic_dielectric_constant": 4.62, "static_dielectric_constant": 21.4, "mean_born_charges_e": {"Hf": 5.09, "O": -2.54, "Ti": 4.86}}, "run_times": ["r²SCAN+rVV10 relaxation, perturbation theory with a field and Allen–Feldman sums in our DFT code, 6 runs (99 to 102 atoms): 735 to 900 s each on 16 vCPUs (AMD EPYC)."]}